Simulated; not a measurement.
{"formula": "CsSnCl3", "space_group": "Pm-3m", "property": "an insulator's quasiparticle gap, as photoemission measures it", "method": {"name": "a repeat of G₀W₀, starting from the crystal as relaxed in r²SCAN+rVV10", "program": "VASP 6.6.1", "settings": {"start": "r²SCAN"}, "as_run": ["G₀W₀ was repeated only on a coarser k-mesh and with the smaller bases, with no estimate of the repeat's own error. The corrections for finer meshes and for the largest basis are our DFT code's in both results, and are unchecked."], "by_quantity": ["band gap, least direct gap: G₀W₀ from r²SCAN"], "the_first_calculation_in_general": "One step of many-body perturbation theory corrects a starting functional's band edges for screened exchange and correlation. Excitons, phonons and spin–orbit coupling, which usually lower absorption edges, are left out. Started from r²SCAN it averaged 0.1 eV above 24 simple solids' measured gaps, and started from HSE06 0.3, scattering by 0.2. From r²SCAN, shallow filled d levels left gaps too narrow, by 1.4 eV in CuCl and 0.5 in ZnO, probably partly because our basis is incomplete. Our DFT code calculates the quasiparticle levels. Our own scripts extrapolate them in plane waves and k-points, interpolate the corrections onto the crystal's denser bands, and for heavy atoms may estimate spin–orbit coupling from its effect in r²SCAN."}, "notes": ["VASP repeated G₀W₀ from r²SCAN on the ground state's structure, with its own PAW files, on 54 k-points. VASP also repeated the runs that extrapolate the basis, up to a cutoff of 260 eV in the screening, on a coarse mesh. The corrections for finer meshes and higher cutoffs are our DFT code's."], "caution": "Some of these results are doubtful; see the notes after them.", "structure": {"cell": {"a": 5.521}, "sites": [["Cs", "1a", 0, 0, 0], ["Sn", "1b", 0.5, 0.5, 0.5], ["Cl", "3c", 0, 0.5, 0.5]], "relaxed_in": "r²SCAN+rVV10", "starting_structure": "a calculated one from the Materials Project"}, "values": {"band_gap_by_G₀W₀_from_r²SCAN_in_eV": 2.0, "least_direct_gap_by_G₀W₀_from_r²SCAN_in_eV": 2.0, "excess_of_the_least_direct_gap_over_the_band_gap_by_G₀W₀_from_r²SCAN_in_eV": 0}, "notes_on_the_results": {"notes": ["Band gap by G₀W₀: 2.00 eV with VASP's runs in place of those of our DFT code, against 1.87 from our DFT code alone.", "G₀W₀ was repeated only on a coarser k-mesh and with the smaller bases, with no estimate of the repeat's own error. The corrections for finer meshes and for the largest basis are our DFT code's in both results, and are unchecked."]}, "run_times": {"this_calculation": ["VASP, G₀W₀@r²SCAN quasiparticle energies with their ground state, 3 runs (5 atoms): from 1.7 min (2 k-points, 416 bands, 100 eV screening cutoff) to 18 min (54 k-points, 416 bands, 100 eV screening cutoff) on 16 vCPUs (AMD EPYC), summing to 22 min.", "VASP, G₀W₀@r²SCAN quasiparticle energies with their ground state (5 atoms, 2 k-points, 1,620 bands, 260 eV screening cutoff): 47 min on 60 vCPUs (AMD EPYC).", "Together these used 53 vCPU-hours."]}}